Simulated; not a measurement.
{"subject": "Diffusion of one Cu adatom at an A step (with a square microfacet) of Al(111)", "series": ["Adatoms at an A step (with a square microfacet) of Al(111), in which the adatom changes", "Cu adatoms at an A step (with a square microfacet) of metals' close-packed faces, in which the substrate's metal changes"], "substrate": "The cell has Al₈₀ and one adatom, in 11.28 × 11.63 Å at 90°, and is 24.7 Å high. It was cut from the fcc crystal (a = 3.990 Å in r²SCAN+rVV10), with close-packed rows along x, and its lowest 40 atoms are held. The slab is the vicinal (3 2 2) face, whose straight steps have no kinks and lie only four or five rows apart. The clean slab was relaxed in each semilocal method, also from one random shake, which found nothing lower by over 0.02 eV. No other reconstruction was tried, whatever the real face does.", "method": {"r²SCAN+rVV10": "Plane-wave PAW in the DFT code, with a cutoff of 450 eV (the middle of a smooth one), 3 × 3 k-points centred on Γ, Gaussian smearing of 0.15 eV extrapolated to zero, and a dipole correction. Sites and saddles were run without spin, unless a test of each found a lower magnetic state. Each site and saddle is converged to 0.03 eV/Å on DFT's own forces, and each saddle's DFT curvature along its path is negative or nearly zero, unless a doubt says otherwise. Forces had an SCF tolerance of 1e-6 eV an atom, which is looser than the default. Each energy had the default, and the program's search for lower electronic states.", "PBEsol": "Converged in the same way at its own lattice constant (+0.6%), with a cutoff of 420 eV. Its points began at r²SCAN+rVV10's, and it had no search of its own for other sites or paths.", "RPBE": "Converged in the same way at its own lattice constant (+1.9%), with a cutoff of 420 eV. Its points began at r²SCAN+rVV10's, and it had no search of its own for other sites or paths.", "search": "The learned potential PET-MAD-S v1.6.0, corrected to this case's 35 r²SCAN+rVV10 points, proposed the structures. From 19 unlike places it found 9 sites and traced 4 paths between sites, and 2 exchanges with one surface atom, of which DFT followed the lowest if it came within about 0.6 eV of the hops. Every energy here is DFT's, but which sites a saddle joins, and the stability of each point in other directions, rest on that corrected potential.", "left_out": "The energies have no zero-point or thermal part, and no spin–orbit coupling. The cell is neutral, and the surface has no defects but those named."}, "known_errors": ["Against 5 measured barriers along steps, r²SCAN+rVV10's median error is 35% (0.27 eV), and against 10 measured Ehrlich–Schwoebel barriers it is 0.15 eV (120% of their mean size), with 0.68 eV the worst. PBEsol's are 39% and 136%, and RPBE's 30% and 98%. Always guessing the median measured value would err by 18% and 0.05 eV (44%), so both miss our marks. It was noticed afterwards that one measured descent probably counts from a trap at the step's brink. Counted so, r²SCAN+rVV10's median error falls to 0.10 eV (85%), which still misses. Real steps have kinks, at which descent can be easier. On flat faces, mostly of metals, r²SCAN+rVV10's barriers have a median error of 26% against 87 measurements, which misses our mark of 20%.", "Against 26 measured adsorption energies of metal atoms, nearly all on metals, r²SCAN+rVV10's median error is 26% (0.53 eV; always guessing the measured median gives 15%), and it binds too strongly in 21. That misses our mark of 10%.", "A harder search from other starts, begun on another potential, was made for 7 random cases of this sort (1 slower one had not ended, and may do worse). It changed none of 27 barriers by over 0.03 eV, and 1 more had a value in only one of the searches. Rearranged structures are only met by chance, and it met one over 0.1 eV below the usual search's lowest in none of those cases.", "In 4 random cases at steps, one more layer with a finer k-mesh and more vacuum changed barriers by a mean of 0.02 eV (4% of their mean size) and at most 0.05 eV, and adsorption energies by a mean of 0.01 eV (1% or less of their mean size) and at most 0.01 eV. It changed one case's Ehrlich–Schwoebel barriers by more, from +0.09 to -0.06 eV by a hop, and from -0.07 to -0.16 by exchange. Wider terraces weren't tried. "], "meanings": "An adsorption energy is from the clean slab and the free atom, and is negative where the atom binds. The terrace's hop runs along the step, between the first and second rows behind the edge's own. A barrier for descending counts from the lowest site at the brink, or from the terrace's if the brink has none. An Ehrlich–Schwoebel barrier is the descent's saddle less that of the terrace's hop. In an exchange the adatom takes the place of an atom of the edge, and pushes it out to the step's foot. Exchange on the terrace and along the foot isn't covered, though on some (100) faces it is the terrace's easier move.", "energies_eV": {"barrier for hopping on the terrace": {"r²SCAN+rVV10": 0.043, "PBEsol": 0.041, "RPBE": 0.052}, "barrier for hopping along the step's foot": {"r²SCAN+rVV10": 0.613, "PBEsol": 0.564, "RPBE": 0.49}, "barrier for descending by a hop": {"r²SCAN+rVV10": 0.361, "PBEsol": 0.384, "RPBE": 0.258}, "Ehrlich–Schwoebel barrier, by a hop": {"r²SCAN+rVV10": 0.238, "PBEsol": 0.271, "RPBE": 0.113}, "barrier for descending by exchange": {"r²SCAN+rVV10": 0.004, "PBEsol": 0.001, "RPBE": 0.011}, "Ehrlich–Schwoebel barrier, by exchange": {"r²SCAN+rVV10": -0.119, "PBEsol": -0.112, "RPBE": -0.134}, "energy at the step's foot, from the terrace": {"r²SCAN+rVV10": -1.051, "PBEsol": -0.968, "RPBE": -0.78}, "adsorption energy at the step's foot": {"r²SCAN+rVV10": -4.112, "PBEsol": -4.095, "RPBE": -3.19}}, "agreement_between_methods": ["The barrier for hopping along the step's foot spans 0.123 eV among these 3 methods, or 22% of their mean size.", "The adsorption energy at the step's foot spans 0.922 eV among these 3 methods, or 24% of their mean size.", "Of descent by a hop and descent by exchange, descent by exchange is lower in r²SCAN+rVV10, PBEsol and RPBE.", "They agree on the sign of each energy that more than one of them gives."], "rates_per_second": {"about": "At 25, 100, 250 and 400 °C, for crossing one copy of that saddle from the site that its barrier counts from, by transition-state theory with no tunnelling or recrossing. Every method takes r²SCAN+rVV10's prefactors, which treat the adatom alone, on a held slab, as a quantum harmonic oscillator. The prefactors haven't been checked against measurements, and an error of 0.1 eV in a barrier changes a rate 49-fold at 25 °C and 5.6-fold at 400 °C.", "hopping on the terrace": {"prefactor": "2.5e12, 2.5e12, 2.5e12, 2.5e12 (from vibrations of 3.1, 3.3 and 5.0 THz at the site, and 4.3 and 4.9 THz across the saddle)", "note": "The barrier is under 3 kT from 25 °C in r²SCAN+rVV10, PBEsol and RPBE. The motion is then no longer by separate hops, and the rate is only a scale.", "r²SCAN+rVV10": "4.7e11, 6.6e11, 9.7e11, 1.2e12", "PBEsol": "5.1e11, 7.0e11, 1.0e12, 1.2e12", "RPBE": "3.3e11, 5.0e11, 7.9e11, 1.0e12", "fastest_over_slowest": "1.5, 1.4, 1.3, 1.2"}, "hopping along the step's foot": {"prefactor": "4.7e12, 4.7e12, 4.7e12, 4.7e12 (from vibrations of 3.9, 4.6 and 4.7 THz at the site, and 3.5 and 5.1 THz across the saddle)", "r²SCAN+rVV10": "2.1e2, 2.5e4, 5.8e6, 1.2e8", "PBEsol": "1.4e3, 1.1e5, 1.7e7, 2.8e8", "RPBE": "2.5e4, 1.1e6, 8.9e7, 1.0e9", "fastest_over_slowest": "1.2e2, 46, 15, 8.3"}, "descending by a hop": {"prefactor": "3.1e12, 3.1e12, 3.1e12, 3.1e12 (from vibrations of 3.4, 3.6 and 5.0 THz at the site, and 4.1 and 4.9 THz across the saddle)", "r²SCAN+rVV10": "2.4e6, 4.1e7, 1.0e9, 6.1e9", "PBEsol": "1.0e6, 2.0e7, 6.2e8, 4.1e9", "RPBE": "1.3e8, 1.0e9, 1.0e10, 3.6e10", "fastest_over_slowest": "1.3e2, 50, 16, 8.8"}, "descending by exchange": {"prefactor": "2.5e12, 2.5e12, 2.5e12, 2.5e12 (assumed to be that for hopping on the terrace, so these rates may be tenfold off or more)", "note": "The barrier is under 3 kT from 25 °C in r²SCAN+rVV10, PBEsol and RPBE. The motion is then no longer by separate hops, and the rate is only a scale.", "r²SCAN+rVV10": "2.2e12, 2.2e12, 2.3e12, 2.3e12", "PBEsol": "2.4e12, 2.4e12, 2.5e12, 2.5e12", "RPBE": "1.6e12, 1.8e12, 2.0e12, 2.1e12", "fastest_over_slowest": "1.5, 1.4, 1.2, 1.2"}}, "sites_and_saddles_in_r²SCAN+rVV10": {"terrace site": {"nearest_neighbours_A": "2 Al at 2.38, 1 Al at 2.40", "distance_beyond_the_edge's_row_A": -4.0, "height_over_the_edge's_row_A": 1.68, "most_displaced_atom_of_the_slab": "Al, by 0.12 Å", "adatom's_Hirshfeld_moment_muB": 0.0, "change_in_the_work_function_eV": -0.07, "atoms_around_the_adatom_A": "Cu 0.00 0.00 0.00; Al 1.50 0.51 -1.78; Al -1.50 0.51 -1.78; Al 0.00 -2.02 -1.29; Al 0.00 2.82 -2.23; Al 2.82 -1.94 -1.33; Al -2.83 -1.94 -1.33"}, "saddle on the terrace": {"energy_over_the_terrace_site_eV": 0.043, "nearest_neighbours_A": "1 Al at 2.33, 1 Al at 2.34, 1 Al at 2.46", "distance_beyond_the_edge's_row_A": -3.33, "height_over_the_edge's_row_A": 1.58, "most_displaced_atom_of_the_slab": "Al, by 0.24 Å", "adatom's_Hirshfeld_moment_muB": 0.0, "change_in_the_work_function_eV": -0.04, "adatom's_rough_share_of_the_motion_along_the_path": 0.56, "atoms_around_the_adatom_A": "Cu 0.00 0.00 0.00; Al -0.41 1.30 -1.89; Al 1.22 -1.43 -1.38; Al -1.70 -1.23 -1.27; Al 2.41 1.10 -1.72; Al -0.30 -3.68 -0.90; Al -0.32 -0.91 -3.75; Al -3.20 1.16 -1.86"}, "site at the brink": {"energy_over_the_terrace_site_eV": -0.081, "nearest_neighbours_A": "2 Al at 2.36, 1 Al at 2.38", "distance_beyond_the_edge's_row_A": -0.69, "height_over_the_edge's_row_A": 1.6, "most_displaced_atom_of_the_slab": "Al, by 0.18 Å", "adatom's_Hirshfeld_moment_muB": 0.0, "change_in_the_work_function_eV": -0.09, "atoms_around_the_adatom_A": "Cu 0.00 0.00 0.00; Al 1.54 -1.10 -1.42; Al -1.56 -1.08 -1.41; Al -0.02 1.40 -1.93; Al 2.82 1.35 -1.92; Al -2.86 1.36 -1.93; Al -0.02 -0.72 -3.78"}, "saddle of the descent by a hop": {"energy_over_the_terrace_site_eV": 0.281, "nearest_neighbours_A": "2 Al at 2.33", "distance_beyond_the_edge's_row_A": 0.78, "height_over_the_edge's_row_A": 1.55, "most_displaced_atom_of_the_slab": "Al, by 0.16 Å", "adatom's_Hirshfeld_moment_muB": 0.0, "change_in_the_work_function_eV": -0.18, "adatom's_rough_share_of_the_motion_along_the_path": 0.95, "atoms_around_the_adatom_A": "Cu 0.00 0.00 0.00; Al 1.57 0.46 -1.66; Al -1.57 0.46 -1.66; Al 0.00 2.76 -2.15; Al 0.00 0.71 -4.04; Al 1.41 -1.69 -3.47; Al -1.41 -1.69 -3.47"}, "saddle of the descent by exchange": {"energy_over_the_terrace_site_eV": -0.076, "nearest_neighbours_A": "1 Al at 2.34, 1 Al at 2.37, 1 Al at 2.39", "distance_beyond_the_edge's_row_A": -0.72, "height_over_the_edge's_row_A": 1.55, "most_displaced_atom_of_the_slab": "Al, by 0.33 Å", "adatom's_Hirshfeld_moment_muB": 0.0, "change_in_the_work_function_eV": -0.07, "adatom's_rough_share_of_the_motion_along_the_path": 0.46, "atoms_around_the_adatom_A": "Cu 0.00 0.00 0.00; Al -1.41 -1.26 -1.38; Al 0.26 1.40 -1.89; Al 1.70 -1.04 -1.32; Al -2.57 1.29 -1.83; Al 0.21 -0.75 -3.73; Al 3.08 1.35 -1.89"}, "site at the step's foot": {"energy_over_the_terrace_site_eV": -1.051, "nearest_neighbours_A": "2 Al at 2.40, 2 Al at 2.48, 1 Al at 2.64", "distance_beyond_the_edge's_row_A": 1.99, "height_over_the_edge's_row_A": -0.46, "most_displaced_atom_of_the_slab": "Al, by 0.26 Å", "adatom's_Hirshfeld_moment_muB": 0.0, "change_in_the_work_function_eV": 0.01, "atoms_around_the_adatom_A": "Cu 0.00 0.00 0.00; Al 1.53 -0.12 -1.84; Al -1.53 -0.12 -1.84; Al 1.46 2.00 0.08; Al -1.46 2.00 0.08; Al 0.00 -2.39 -1.11; Al 0.00 2.29 -2.36; Al -2.84 -2.52 -1.34; Al 2.84 -2.52 -1.34"}, "saddle along the step's foot": {"energy_over_the_terrace_site_eV": -0.438, "nearest_neighbours_A": "1 Al at 2.31, 2 Al at 2.54, 1 Al at 2.60", "distance_beyond_the_edge's_row_A": 2.8, "height_over_the_edge's_row_A": -0.52, "most_displaced_atom_of_the_slab": "Al, by 0.36 Å", "adatom's_Hirshfeld_moment_muB": 0.0, "change_in_the_work_function_eV": 0.0, "adatom's_rough_share_of_the_motion_along_the_path": 0.77, "atoms_around_the_adatom_A": "Cu 0.00 0.00 0.00; Al 0.00 0.76 -2.18; Al 1.40 -1.68 -1.29; Al -1.40 -1.68 -1.29; Al 0.00 2.59 -0.07; Al 2.82 0.69 -1.83; Al -2.82 0.69 -1.83; Al -2.85 2.81 -0.04; Al 2.85 2.81 -0.04; Al 0.00 -1.37 -3.88"}}, "clean_surface": {"work_function_eV": {"r²SCAN+rVV10": 4.23, "PBEsol": 4.17, "RPBE": 4.04}}, "free_atom": {"moment_muB": {"r²SCAN+rVV10": 1.0, "PBEsol": 1.0, "RPBE": 1.0}}, "run_times": ["r²SCAN+rVV10 relaxation of a bulk metal in the DFT code (1 atoms): 7 s on 8 vCPUs (AMD EPYC).", "r²SCAN+rVV10 relaxation of a clean slab (80 atoms): 116 s on 16 vCPUs (AMD EPYC).", "search for sites and paths on the learned potential PET-MAD-S v1.6.0 (81 atoms): 431 s on 8 vCPUs (Intel Xeon).", "r²SCAN+rVV10 single points that steer the search in the DFT code, 4 runs (81 atoms): 80 to 172 s each on 16 vCPUs (AMD EPYC, Intel Xeon).", "search for sites and paths on the learned potential PET-MAD-S v1.6.0, corrected to the DFT points so far, 4 runs (81 atoms): 198 to 658 s each on 8 vCPUs (AMD EPYC).", "r²SCAN+rVV10 points that settle a minimum, and its search for lower states, in the DFT code, 5 runs (81 atoms): 162 to 498 s each on 16 vCPUs (AMD EPYC, Intel Xeon, Intel Xeon 6975P-C).", "r²SCAN+rVV10 points that settle a saddle, and its search for lower states, in the DFT code, 5 runs (81 atoms): 306 to 1,240 s each on 16 vCPUs (AMD EPYC 9755, Intel Xeon, Intel Xeon 6975P-C).", "r²SCAN+rVV10 single point of a clean slab, with the search for lower states, in the DFT code (80 atoms): 119 s on 16 vCPUs (AMD EPYC).", "r²SCAN+rVV10 states of a free atom in the DFT code (1 atoms): 31 s on 8 vCPUs (AMD EPYC).", "r²SCAN+rVV10 single points for the adatom's vibrations in the DFT code, 6 runs (81 atoms): 111 to 249 s each on 16 vCPUs (AMD EPYC, AMD EPYC 9755, Intel Xeon, Intel Xeon 6975P-C).", "PBEsol relaxation of a bulk metal in the DFT code (1 atoms): 5 s on 8 vCPUs (AMD EPYC).", "PBEsol relaxation of a clean slab, 2 runs (80 atoms): 12 to 68 s each on 16 vCPUs (AMD EPYC).", "PBEsol single point of a clean slab, with the search for lower states, in the DFT code (80 atoms): 74 s on 16 vCPUs (AMD EPYC).", "PBEsol states of a free atom in the DFT code (1 atoms): 11 s on 8 vCPUs (AMD EPYC).", "PBEsol points that settle a minimum, and its search for lower states, in the DFT code, 3 runs (81 atoms): 89 to 181 s each on 16 vCPUs (AMD EPYC, Intel Xeon).", "PBEsol points that settle a saddle, and its search for lower states, in the DFT code, 5 runs (81 atoms): 112 to 363 s each on 16 vCPUs (AMD EPYC, Intel Xeon).", "RPBE relaxation of a bulk metal in the DFT code (1 atoms): 6 s on 8 vCPUs (AMD EPYC).", "RPBE relaxation of a clean slab, 2 runs (80 atoms): 13 to 66 s each on 16 vCPUs (AMD EPYC).", "RPBE single point of a clean slab, with the search for lower states, in the DFT code (80 atoms): 107 s on 16 vCPUs (AMD EPYC).", "RPBE states of a free atom in the DFT code (1 atoms): 11 s on 8 vCPUs (AMD EPYC).", "RPBE points that settle a minimum, and its search for lower states, in the DFT code, 3 runs (81 atoms): 90 to 197 s each on 16 vCPUs (AMD EPYC, AMD EPYC 9755).", "RPBE points that settle a saddle, and its search for lower states, in the DFT code, 5 runs (81 atoms): 146 to 304 s each on 16 vCPUs (AMD EPYC, AMD EPYC 9755, Intel Xeon, Intel Xeon 6975P-C).", "PBEsol points that settle a minimum, and its search for lower states, in the DFT code, 2 runs (81 atoms): 33 s each on one H100.", "RPBE points that settle a minimum, and its search for lower states, in the DFT code, 2 runs (81 atoms): 26 to 37 s each on one H100."]}